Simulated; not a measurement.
{"formula": "Ca3CuZn3", "space_group": "C2/m", "property": "orbital make-up of the electronic states", "method": {"name": "r²SCAN, with Löwdin's projections of the states", "program": "our DFT code", "known_error": "In our tests on 61 crystals, our DFT code and VASP agreed within 0.05 eV on a centre and 1 point on a share nine times in ten, but another choice of orbitals often changes a share by 10 to 60% of itself, and typically moves a centre by 0.1 eV, or by 0.3 for an early metal's d and 0.7 for a metal's p."}, "notes": ["Our DFT code projects the states on free atoms' orbitals, made orthogonal by Löwdin's method, and our own script averages over energy, so counts and shares are approximate.", "A shell's centre is the mean energy of the middle 80% of its filled states, over all its element's atoms, and its marks are the means around their 10% and 90% points. Its count includes its share of the bonds, so a formally empty shell has one too.", "In our tests against measurement (in arXiv:1505.05245 and arXiv:2007.11150), r²SCAN put the d states of Zn and Cd 1.6 to 3.2 eV too high.", "Energies are from the Fermi level, and states are counted down to −12 eV, or −17 for Zn 3d. A shell may have gaps between its marks, so its centre is a mean and needn't be a level. Weight in a distant band can pull a mark far out, and the centre too.", "Densities of states are of both spins, and are converged to about 5%, except beside narrow peaks and in dips. Those at the Fermi level are averaged over about 0.1 eV, so beside a steep edge they take in its tail.", "The empty d shell of Ca is projected on for the shares, and not for the counts.", "The d shell of Ca is wide enough to take in part of the neighbours' states, so its weight at the Fermi level can be too high."], "caution": "Some of these results are doubtful; see the notes after them.", "values": {"filled_shells": {"Cu 3d": {"electrons_per_atom": 9.8, "centre_eV": -3.02, "lower_mark_eV": -3.5, "upper_mark_eV": -2.6}, "Zn 3d": {"electrons_per_atom": 10.0, "centre_eV": -7.36, "lower_mark_eV": -7.6, "upper_mark_eV": -7.1}}, "states_at_the_fermi_level_per_eV_per_atom": 0.64, "mean_states_per_eV_per_atom_in_ranges_from_the_fermi_level": {"−1.5 to 0 eV": 0.46, "−0.3 to 0 eV": 0.61, "0 to 0.3 eV": 0.62, "0 to 1.5 eV": 0.66}, "shares_at_the_fermi_level_percent": {"Ca 3d": 44, "Cu 3d": 2, "the rest": 54}, "states_at_the_fermi_level_per_eV_per_atom_of_its_element": {"Ca 3d": 0.66, "Cu 3d": 0.07, "Zn 3d": 0.006}}, "structure": {"cell": {"a": 10.589, "b": 4.394, "c": 14.899, "beta": 110.2}, "sites": [["Ca", "4i", 0.0372, 0, 0.3884], ["Ca", "4i", 0.1064, 0, 0.921], ["Ca", "4i", 0.26, 0, 0.238], ["Cu", "4i", 0.2548, 0, 0.5988], ["Zn", "4i", 0.357, 0, 0.4614], ["Zn", "4i", 0.4026, 0, 0.9204], ["Zn", "4i", 0.4377, 0, 0.7592]], "relaxed_in": "r²SCAN", "starting_structure": "a calculated one from the Alexandria database"}, "ground_state": {"method": "r²SCAN", "program": "our DFT code", "energy_above_hull_meV_per_atom": 11, "magnetic_order": "none"}, "notes_on_the_results": {"notes": ["Within 1.5 eV of the Fermi level the density of states, per eV and atom and averaged over about 0.1 eV, is highest (0.76) at +0.70 eV. Within 1.5 eV of the Fermi level it is lowest (0.32) at −1.10 eV.", "The rest of the states lies in shells that aren't named, such as most elements' outer s, or in no orbital, as between the atoms. At the Fermi level it is so large that the named shells are a poor description. Most metals' empty p shells aren't projected on, so their neighbours' counts and shares take in part of that weight."]}, "run_times": {"this_property": ["Our DFT code, r²SCAN single point with density of states, 2 runs (14 atoms, 9×9×9 k-mesh, 16×16×16 k-mesh for the density of states): 3.3 to 3.7 min each on 16 vCPUs (AMD EPYC).", "Of these, the runs added for the analysis of the shells (methods run: r²SCAN) used 53 vCPU-minutes.", "Of these, the runs added for the analysis of the Fermi level (methods run: r²SCAN) used 59 vCPU-minutes.", "A calculation may also rest on runs that weren't added for it."]}}